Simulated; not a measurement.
{"formula": "MgBeSe2", "space_group": "Cm", "property": "infrared spectrum", "method": {"name": "r²SCAN, from the harmonic vibrations at Γ and the Born charges", "program": "dft", "known_error": "In our tests of r²SCAN on 200 measured infrared and Raman lines of 41 crystals, half of the frequencies were within 1.6% and nine in ten within 7%, soft ones worst, but no intensity was compared with a measurement."}, "notes": ["By symmetry, the optical modes are 14A′ + 7A″, seen in both Raman and infrared spectra.", "Only a few kinds of bond are examined in naming a mode's motion, so it may also stretch others.", "The lines are at their harmonic, transverse frequencies. Stability away from Γ wasn't calculated. Intensities are areas, averaged over directions and for a mole of the formula as it's written. A relative one has the largest as 100. Brackets give the direction of the field that is absorbed. Only the main shares of the kinetic energy are given.", "The remaining notes are on the crystal's structure and ground state.", "The gap in r²SCAN is typically 20 to 30% too narrow, by our tests."], "values": {"infrared_active_lines": 21, "strongest_line_cm-1": 382, "its_intensity_km_per_mol": 432, "total_intensity_km_per_mol": 1725, "highest_polar_longitudinal_frequency_cm-1": 521, "lines": [{"frequency_cm-1": 64, "symmetry": "A″ (∥ b)", "relative_intensity": 0, "raman_active": true, "kinetic_energy": "Se 78%, Mg 22%"}, {"frequency_cm-1": 77, "symmetry": "A′ (⊥ b)", "relative_intensity": 0, "raman_active": true, "kinetic_energy": "Se 82%"}, {"frequency_cm-1": 97, "symmetry": "A″ (∥ b)", "relative_intensity": 1, "raman_active": true, "kinetic_energy": "Se 83%"}, {"frequency_cm-1": 111, "symmetry": "A″ (∥ b)", "relative_intensity": 0, "raman_active": true, "kinetic_energy": "Se 91%"}, {"frequency_cm-1": 125, "symmetry": "A′ (⊥ b)", "relative_intensity": 0, "raman_active": true, "kinetic_energy": "Se 84%"}, {"frequency_cm-1": 133, "symmetry": "A′ (⊥ b)", "relative_intensity": 0, "raman_active": true, "kinetic_energy": "Se 86%"}, {"frequency_cm-1": 180, "symmetry": "A′ (⊥ b)", "relative_intensity": 0, "raman_active": true, "kinetic_energy": "Se 96%"}, {"frequency_cm-1": 183, "symmetry": "A′ (⊥ b)", "relative_intensity": 0, "raman_active": true, "kinetic_energy": "Se 96%"}, {"frequency_cm-1": 197, "symmetry": "A′ (⊥ b)", "relative_intensity": 0, "raman_active": true, "kinetic_energy": "Se 98%"}, {"frequency_cm-1": 278, "symmetry": "A′ (⊥ b)", "relative_intensity": 32, "raman_active": true, "kinetic_energy": "Mg 75%, Se 24%"}, {"frequency_cm-1": 279, "symmetry": "A″ (∥ b)", "relative_intensity": 10, "raman_active": true, "kinetic_energy": "Mg 74%, Se 25%"}, {"frequency_cm-1": 280, "symmetry": "A″ (∥ b)", "relative_intensity": 15, "raman_active": true, "kinetic_energy": "Mg 75%, Se 24%"}, {"frequency_cm-1": 291, "symmetry": "A′ (⊥ b)", "relative_intensity": 3, "raman_active": true, "kinetic_energy": "Mg 79%, Se 20%"}, {"frequency_cm-1": 312, "symmetry": "A′ (⊥ b)", "relative_intensity": 64, "raman_active": true, "kinetic_energy": "Mg 82%, Se 18%"}, {"frequency_cm-1": 317, "symmetry": "A′ (⊥ b)", "relative_intensity": 3, "raman_active": true, "kinetic_energy": "Mg 84%"}, {"frequency_cm-1": 367, "symmetry": "A″ (∥ b)", "relative_intensity": 17, "raman_active": true, "kinetic_energy": "Be 92%", "motion": "stretches Be–Se"}, {"frequency_cm-1": 382, "symmetry": "A″ (∥ b)", "relative_intensity": 100, "raman_active": true, "kinetic_energy": "Be 91%", "motion": "stretches Be–Se"}, {"frequency_cm-1": 435, "symmetry": "A′ (⊥ b)", "relative_intensity": 79, "raman_active": true, "kinetic_energy": "Be 91%", "motion": "stretches Be–Se"}, {"frequency_cm-1": 472, "symmetry": "A′ (⊥ b)", "relative_intensity": 46, "raman_active": true, "kinetic_energy": "Be 93%", "motion": "stretches Be–Se"}, {"frequency_cm-1": 488, "symmetry": "A′ (⊥ b)", "relative_intensity": 19, "raman_active": true, "kinetic_energy": "Be 94%", "motion": "stretches Be–Se"}, {"frequency_cm-1": 501, "symmetry": "A′ (⊥ b)", "relative_intensity": 10, "raman_active": true, "kinetic_energy": "Be 97%", "motion": "stretches Be–Se"}]}, "structure": {"cell": {"a": 12.912, "b": 3.875, "c": 6.926, "beta": 99.02}, "sites": [["Mg", "2a", 0, 0, 0], ["Mg", "2a", 0.241, 0, 0.7266], ["Be", "2a", 0.4894, 0, 0.4793], ["Be", "2a", 0.748, 0, 0.2476], ["Se", "2a", 0.2002, 0, 0.0782], ["Se", "2a", 0.4404, 0, 0.7742], ["Se", "2a", 0.6658, 0, 0.5121], ["Se", "2a", 0.9247, 0, 0.323]], "relaxed_in": "r²SCAN", "starting_structure": "a calculated one from the Alexandria database"}, "ground_state": {"method": "r²SCAN", "program": "dft", "energy_above_hull_meV_per_atom": 60, "magnetic_order": "none"}, "notes_on_the_results": {"notes": ["The Born charges, as means over directions and each element's atoms, are 1.93 for Mg, 1.76 for Be and −1.84 for Se. A line's dipole needn't follow from the mean Born charges, since their principal values run from −2.23 to −1.51 for Se."]}, "run_times": {"this_property": ["r²SCAN DFPT Γ-point phonons, permittivity and Born charges with their ground state (8 atoms, 60 k-points, further k-points of its own for the field's response): 20 s on 16 vCPUs (AMD EPYC)."]}}